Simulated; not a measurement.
{"property": "capture of carriers at a defect's level", "host": "4H-SiC", "formula": "SiC", "space_group": "P6_3mc", "defect": "N on a site of C next to a vacancy of C", "symbol": "N_C–v_C", "level": "(+1/0)", "lies_on": "the hexagonal site of C and the quasi-cubic site of C", "method": "Every value is calculated by DFT, and not measured, in our plane-wave PAW DFT code. Each is under its method's name: the screened hybrid HSE06; DD-r²SCAN, which is r²SCAN with a share of 1/ε∞ = 0.151 of unscreened exact exchange; the middle-range hybrid HISS; or plain r²SCAN, whose gap is too narrow. The cell has 160 sites, on r²SCAN's lattice, with a shifted 2×2×2 k-mesh and smooth cutoffs centred on 480 eV (HSE06 and HISS) and 510 eV (DD-r²SCAN and r²SCAN). Each charge's start came from a search of many sites, shapes and spins in r²SCAN and HSE06, on an earlier build. HSE06 relaxed those starts. To find two states that a downhill path joins, one charge's structure is then given the other charge and relaxed. Each method relaxed both states at those spins, and followed each along the line through the minima, with closed shells kept unpolarised. Lower electronic states were searched for at both minima's structures, and not at the other points. The points take a looser SCF tolerance than the default, which moved a test's energy by under 0.2 meV. Where the carrier leaves its orbital on the defect, the difference of the two curves is extended as a straight line. Levels have Kumagai and Oba's correction (Phys. Rev. B 89, 195205), and count from that method's own band edges. The ions beyond the cell are added, as a second vibration that a point charge displaces, to the relaxation energies, Huang–Rhys factors, light, barriers and cross-sections. Cross-sections follow Alkauskas, Yan and Van de Walle (Phys. Rev. B 90, 075202), on each method's anharmonic curves. All take HSE06's electron–phonon coupling with the bands within 26 meV of the edge, uncorrected for the cell's charge, and a point charge's Sommerfeld factor at HSE06's harmonic mean mass. That analysis is by our own code. There is no spin–orbit coupling, dispersion term, vibrational entropy or narrowing of the gap by vibrations.", "lab_check": {"result": "This kind missed most of the marks that were set before it was compared with measurements. Only its levels passed. The figures are HSE06's, mostly for Si, Ge and GaN, and no gate oxide or silicon nitride was checked.", "levels": "Passed in HSE06 and DD-r²SCAN, and missed in the other two. 55 of 57 were found, and missed by 0.13 eV on average (10% of the gap), and by up to 0.67. DD-r²SCAN's missed by 0.13, HISS's by 0.18 and r²SCAN's by 0.28. Differences within a host missed by 0.14 eV, which is 90% of their mean size, though those over 0.2 eV had the right sign in 93% of pairs. The only three in oxides (Ga₂O₃ and ZnO) were all about 0.4 eV too shallow (34 to 71% of their depth). HSE06's gaps of GaN and AlN are 8% too narrow, and the other hybrids' 5 to 16% too wide. Oxides' gaps may be further off.", "relaxation_energies": "Missed. 20 were too large by 0.17 eV on average (53% of the measured mean), as an offset and not a factor, and the other hybrids' were larger still. In GaN about 0.07 eV of that comes from how the measured ones are defined. Changes within a host were good to 28%, and those over 0.1 eV had the right sign in 96% of pairs. Ten phonon energies were 37% too low, largely as they leave out the ions beyond the cell.", "light": "Missed. All 16 energies were too low, by 0.45 eV on average (17%; DD-r²SCAN's missed by 12% and HISS's by 11%) and by up to 1.3 in ZnO, though changes over 0.2 eV within a host all had the right sign. Ten widths in GaN were within 11% on average, but their order was unreliable.", "cross_sections": "Missed badly. 30 of 44 got a value. The 16 that release under three times their relaxation energy were off by a median factor of 10, and by up to 10⁵. The other 14 were off by a median factor of about 6,000, and by up to 10¹⁰ or more, nearly all too low, as were all 7 at attractive centres.", "barriers": "Missed. The cross-sections' own had a value for only 11, which missed by 0.02 eV on average, or as much as their size. Of the 16 classical barriers on the curves, 8 were under 0.1 eV, and the rest were 0.12 to 2.3 eV. So a high barrier or a small cross-section here doesn't show that the real capture is slow."}, "known_error": "A random sample, of 69 levels of 25 defects, was repeated in HSE06 in a cell about twice as large, at one k-point. In gaps over 2 eV the levels moved by 0.3% of the gap on average, the relaxation energies by 1.5% of their mean and the barriers by 5% of theirs. In narrower gaps those were 1.3%, 7% and 27%, the last mostly in a few cases. Cross-sections typically moved under twofold, but at worst by over 10⁵ (in Ge). By the later, fuller set of those repeats, about one in nine distances between the minima, and one in seven Huang–Rhys factors, moved by 10% or more. Searching 26 crossings in all coordinates changed their barriers by about 20% of their mean, and lowered 5 by over 0.1 eV. In a small cell, VASP's HSE06 repeated 172 sums of the two relaxation energies to 0.3% of their mean in the wider gaps, and to 0.5% in the narrower. In one more it ended in another electronic state, and was 55% higher. A barrier that rests on an extended curve is rough. Searching 61 defects again, with three times the random moves, found a lower state at 7 of their 183 stable charges (4%).", "definitions": "Q is the mass-weighted distance along the straight line from the higher charge's minimum (x = 0) to the lower's (x = 1). A charge's relaxation energy is its energy at the other's structure above its own minimum. Its phonon energy is from the cell's curvature along Q about that minimum, and its Huang–Rhys factor counts the phonons in its relaxation. A barrier on the curves is the least classical energy at which the two states meet, with the carrier at its band's edge. Tunnelling or a crossing off the line can make a real activation energy far lower, and a repulsive centre's field adds to it. Marcus's is (released − λ)²/4λ, for the mean relaxation energy λ, where the two are within twofold. A capture is inverted if it releases more than the final charge's relaxation energy. Light's energies are vertical ones, between the level and that band's edge. They're given where they lie in the gap and both charges keep the carrier on the defect, and don't show that it glows. A width is at half height, for a Gaussian. It takes one vibration along the line for all those in the cell, and so is narrower than they would give wherever soft and stiff ones both take part. A cross-section is for direct capture by many phonons alone, into one final structure, and is the coefficient over √(3kT/m), with the density-of-states mass. It leaves out capture through excited or hydrogen-like states, other vibrations, Auger capture and light, so a real one can be far larger. The carrier is taken to be in its band, though many oxides trap holes by themselves. A host's atom between the sites, with an empty site beside it, has sometimes just swung aside by about 1 Å, with its bonds whole. A small v is a vacancy.", "notes_with_values_in_HSE06_unless_they_name_another_method": ["Some of these results are doubtful; see the notes after them."], "band_gap_eV": {"HSE06": 3.14, "DD-r²SCAN": 3.5, "HISS": 3.68, "r²SCAN": 2.61}, "level_above_valence_band_eV": {"HSE06": 2.21, "DD-r²SCAN": 2.28, "HISS": 2.59, "r²SCAN": 1.74}, "distance_between_the_minima_u½Å": {"HSE06": 2.47, "DD-r²SCAN": 2.48, "HISS": 2.59, "r²SCAN": 2.4}, "longest_move_of_an_atom_Å": {"HSE06": 0.3, "DD-r²SCAN": 0.31, "HISS": 0.32, "r²SCAN": 0.3}, "part_of_each_relaxation_energy_from_ions_beyond_the_cell_eV": 0.09, "states": [{"charge": 1, "net_spin_μB": 0, "structure_in_HSE06": "One N lies on a 4-fold site of C, with 4 Si at 1.88 to 1.90 Å. A 4-fold site of C is empty, 3.17 Å from the N.", "relaxation_energy_eV": {"HSE06": 0.71, "DD-r²SCAN": 0.73, "HISS": 0.81, "r²SCAN": 0.66}, "phonon_energy_meV": {"HSE06": 33, "DD-r²SCAN": 33, "HISS": 34, "r²SCAN": 32}, "Huang_Rhys_factor": {"HSE06": 20.0, "DD-r²SCAN": 20.0, "HISS": 22.0, "r²SCAN": 19.0}}, {"charge": 0, "net_spin_μB": 1, "structure_in_HSE06": "One N lies on a 4-fold site of C, with 4 Si at 1.85 to 1.93 Å. A 4-fold site of C is empty, 3.20 Å from the N. Of the host's other atoms, these have drawn together: Si–Si from 3.08 to 2.54 Å.", "relaxation_energy_eV": {"HSE06": 0.58, "DD-r²SCAN": 0.61, "HISS": 0.65, "r²SCAN": 0.55}, "phonon_energy_meV": {"HSE06": 29, "DD-r²SCAN": 30, "HISS": 30, "r²SCAN": 30}, "Huang_Rhys_factor": {"HSE06": 18.0, "DD-r²SCAN": 18.0, "HISS": 20.0, "r²SCAN": 16.0}}], "electron_capture": {"reaction": "N_C–v_C(+1) + e⁻ → N_C–v_C(0)", "centre": "attractive", "energy_released_eV": {"HSE06": 0.93, "DD-r²SCAN": 1.22, "HISS": 1.09, "r²SCAN": 0.87}, "barrier_rests_on_an_extended_curve_in": "HSE06, DD-r²SCAN, HISS and r²SCAN", "barrier_on_the_curves_eV": {"DD-r²SCAN": "0.2 to 0.3, by where the extension begins", "r²SCAN": 0.04}, "Marcus's_barrier_eV": {"HSE06": 0.03, "DD-r²SCAN": 0.11, "HISS": 0.05, "r²SCAN": 0.03}, "emitted_light_eV": {"HSE06": 0.35, "DD-r²SCAN": 0.6, "HISS": 0.45, "r²SCAN": 0.31}, "its_width_at_0_K_eV": {"DD-r²SCAN": 0.32, "HISS": 0.34}, "absorbed_light_that_frees_the_carrier_eV": {"HSE06": 1.64, "DD-r²SCAN": 1.94, "HISS": 1.9, "r²SCAN": 1.53}, "doubts_on_the_cross_section": "An attractive centre often captures much faster through its hydrogen-like states.", "direct_multiphonon_cross_section_at_300_K_cm²": {"HSE06": 9.7e-16, "HISS": 4.5e-16, "r²SCAN": 2.3e-15}, "its_range_among_the_hybrids_in_decades": 0.3, "in_HSE06": {"coupling_eV_per_u½Å": 0.0078, "coupling_taken_at": "N_C–v_C(0)", "Sommerfeld_factor_at_300_K": 9.5, "coefficient_at_300_K_cm³_per_s": 1.9e-08, "cross_section_cm²": {"150 K": 1.4e-15, "450 K": 8.8e-16}, "its_activation_energy_near_300_K_eV": -0.01}}, "hole_capture": {"reaction": "N_C–v_C(0) + h⁺ → N_C–v_C(+1)", "centre": "neutral", "energy_released_eV": {"HSE06": 2.21, "DD-r²SCAN": 2.28, "HISS": 2.59, "r²SCAN": 1.74}, "Marcus's_barrier_eV": {"HSE06": 0.95, "DD-r²SCAN": 0.97, "HISS": 1.18, "r²SCAN": 0.53}, "emitted_light_eV": {"HSE06": 1.5, "DD-r²SCAN": 1.56, "HISS": 1.78, "r²SCAN": 1.08}, "its_width_at_0_K_eV": {"HSE06": 0.38, "DD-r²SCAN": 0.38, "HISS": 0.4, "r²SCAN": 0.37}, "absorbed_light_that_frees_the_carrier_eV": {"HSE06": 2.79, "DD-r²SCAN": 2.9, "HISS": 3.23, "r²SCAN": 2.29}, "doubts_on_the_cross_section": "In HSE06 the capture releases over three times its relaxation energy, where one vibration gives far too little, and other routes usually take over.", "direct_multiphonon_cross_section_at_300_K_cm²": {"HSE06": 8.6e-23, "DD-r²SCAN": 2.6e-23, "HISS": "under 1e-24", "r²SCAN": 1.3e-19}, "in_HSE06": {"coupling_eV_per_u½Å": 0.023, "coupling_taken_at": "N_C–v_C(+1)", "Sommerfeld_factor_at_300_K": 1.0, "coefficient_at_300_K_cm³_per_s": 7.8e-16, "cross_section_cm²": {"150 K": 2e-23, "450 K": 4.3e-22}, "its_activation_energy_near_300_K_eV": 0.08}}, "agreement_between_methods": {"the_level_lies": {"in the gap's upper half": "HSE06, DD-r²SCAN, HISS and r²SCAN"}, "the_lower_barrier_on_the_curves_is": {"the electron's": "HSE06, HISS and r²SCAN"}, "the_electron's_capture_is": {"inverted": "HSE06, DD-r²SCAN, HISS and r²SCAN"}, "the_hole's_capture_is": {"inverted": "HSE06, DD-r²SCAN, HISS and r²SCAN"}, "range_of_λ_among_the_hybrids_as_percent_of_its_mean": 12}, "atoms_in_HSE06": {"orbital_that_takes_the_carrier": "By Löwdin's projections at x = 0.5 and one k-point, which can make like atoms differ, it has 28% on Si3 (mostly p) and 23% on Si5 (mostly p), and 7% on the half of the atoms that is furthest from the defect.", "bonds_and_near_distances_that_change_most_Å_from_+1_to_0": ["Si5–Si1 3.120 → 2.784", "Si1–Si3 3.093 → 2.777", "Si5–Si3 2.822 → 3.048", "Si2–Si1 2.699 → 2.542", "Si1–C5 1.869 → 1.961", "Si1–C4 1.868 → 1.960", "Si8–C1 1.969 → 1.895", "C3–Si9 1.940 → 1.873", "Si1–C2 1.999 → 2.062"], "shortest_distances_between_a_vacancy's_neighbours_Å": ["Si–Si 2.70 → 2.54 (3.08 in the perfect crystal)", "Si–Si 3.09 → 2.78 (3.08 in the perfect crystal)", "Si–Si 2.82 → 3.05 (3.08 in the perfect crystal)", "Si–Si 3.12 → 2.78 (3.08 in the perfect crystal)", "Si–Si 3.14 → 3.13 (3.08 in the perfect crystal)", "Si–Si 3.16 → 3.13 (3.08 in the perfect crystal)"], "columns": "atom | place at x = 0, in Å from the defect's middle | move to x = 1, in Å | moments at x = 0 and 1, in μB | Bader charges likewise", "nearest_atoms": ["N1 | -0.01 -0.92 -1.29 | 0.02 -0.01 -0.03 | 0.00 0.00 | -2.39 -2.39", "Si1 | -1.51 0.03 1.69 | 0.26 0.15 -0.01 | 0.00 0.11 | 2.17 2.04", "Si2 | -0.19 0.81 -0.53 | 0.01 0.01 0.00 | 0.00 0.06 | 1.94 1.73", "Si3 | 1.56 0.20 2.01 | -0.06 -0.17 -0.01 | 0.00 0.22 | 2.11 1.99", "Si4 | 0.01 -0.87 -3.16 | 0.01 -0.01 0.00 | 0.00 0.00 | 2.90 2.91", "Si6 | -1.56 -1.79 -0.63 | 0.03 0.03 0.01 | 0.00 0.00 | 2.91 2.90", "Si7 | 1.55 -1.74 -0.60 | 0.00 -0.02 -0.01 | 0.00 0.01 | 2.89 2.90", "C1 | 1.49 -1.62 1.27 | 0.06 -0.12 -0.01 | 0.00 0.06 | -2.76 -2.84", "C2 | -1.47 0.06 3.69 | 0.01 0.01 0.04 | 0.00 0.00 | -2.75 -2.75", "C3 | -1.46 3.51 1.29 | -0.07 0.10 -0.01 | 0.00 0.05 | -2.77 -2.85", "C5 | -3.09 0.93 1.25 | 0.08 0.02 0.01 | 0.00 0.03 | -2.85 -2.80", "Si8 | 3.08 -2.59 1.92 | 0.01 -0.03 0.00 | 0.00 0.02 | 2.81 2.84", "Si9 | -1.50 5.34 1.92 | -0.02 0.03 0.00 | 0.00 0.02 | 2.82 2.85"]}, "curves_in_HSE06": {"columns": "x | Q in u½Å | the cell's energy in eV above its own minimum, of N_C–v_C(+1) | of N_C–v_C(0). Brackets mark a point that the curve leaves out, as one charge's electrons are changing their state there or before it, and a dash one that wasn't obtained.", "points": ["-1.65 | -4.08 | 2.598 | –", "-1.23 | -3.03 | 1.404 | –", "-0.83 | -2.04 | 0.616 | –", "-0.44 | -1.09 | 0.167 | (0.886)", "0.00 | 0.00 | 0.000 | 0.491", "0.25 | 0.62 | 0.046 | 0.288", "0.50 | 1.23 | 0.173 | 0.134", "0.75 | 1.85 | 0.368 | 0.035", "1.00 | 2.47 | 0.625 | 0.000", "1.50 | 3.71 | 1.354 | 0.182", "1.89 | 4.66 | 2.153 | 0.632", "2.28 | 5.63 | 3.201 | 1.416", "2.69 | 6.63 | (4.577) | 2.611"]}, "host_crystal": {"primitive_cell_Å": ["3.0779 0.0000 0.0000", "-1.5390 2.6655 0.0000", "0.0000 0.0000 10.0772"], "supercell_matrix": [[0, 4, 0], [2, -1, -1], [-5, -2, 0]], "nearest_image_Å": 12.3, "means_over_directions_in_r²SCAN": {"optical_permittivity": 6.64, "static_permittivity": 10.0, "mean_longitudinal_optical_phonon_meV": 121}, "masses_of_one_band_and_valley_in_HSE06": {"electron": {"density_of_states": 0.35, "harmonic_mean": 0.34}, "hole": {"density_of_states": 1.6, "harmonic_mean": 0.68}}}, "notes_on_the_results": {"notes_with_values_in_HSE06_unless_they_name_another_method": ["At the other charge's structure N_C–v_C(+1) has a lower electronic state than the one whose values are given: by 0.05 eV in DD-r²SCAN (net spin 0 μB).", "This N_C–v_C(0) lies 0.46 eV above the lowest that was found at that charge, and so is metastable. The level between the two charges' lowest states is at 1.75 eV from the valence band's edge.", "In r²SCAN the carrier changes its orbital on the defect between the minima. The curves keep to one orbital, so barriers beyond that change are less sure."]}, "run_times": ["HSE06 relaxation and search for lower electronic states in our DFT code, 4 runs (159 atoms): 23 to 42 s each on one H100.", "HSE06 in our DFT code: both charges' relaxations, the points of both curves, and the searches for lower electronic states (159 atoms): 219 s on one H100.", "HSE06 relaxation of the perfect supercell, and band edges in the primitive cell, in our DFT code (160 atoms): 14 s on one H200.", "HSE06 electron–phonon couplings with the band edges in our DFT code (159 atoms): 140 s on one H100.", "DD-r²SCAN in our DFT code: both charges' relaxations, the points of both curves, and the searches for lower electronic states (159 atoms): 293 s on one H100.", "DD-r²SCAN relaxation of the perfect supercell, and band edges in the primitive cell, in our DFT code (160 atoms): 15 s on one H200.", "HISS in our DFT code: both charges' relaxations, the points of both curves, and the searches for lower electronic states (159 atoms): 260 s on one H100.", "HISS relaxation of the perfect supercell, and band edges in the primitive cell, in our DFT code (160 atoms): 38 s on one H200.", "r²SCAN in our DFT code: both charges' relaxations, the points of both curves, and the searches for lower electronic states (159 atoms): 1,074 s on 32 vCPUs (AMD EPYC).", "r²SCAN relaxation of the perfect supercell, and band edges in the primitive cell, in our DFT code (160 atoms): 17 s on 32 vCPUs (AMD EPYC)."]}